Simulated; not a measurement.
{"material": "amorphous SiO₂/largely crystalline HfO₂ with an oxide layer of Li, at 10.9×10¹⁴ cations/cm²", "family": "thinner and thicker dipole layers between amorphous silica and largely crystalline hafnia", "design": {"dopant": "Li", "codopant": null, "share": 50, "cations": 12}, "added_cations_1e14_per_cm2": {"Li": 10.88}, "method": "Learned potentials made this structure. NEP89 quenched the two films, and PET-MAD relaxed them, and then, with every mass set to 25 u, melted the middle of the stack at 5000 K, held it at 3200 K for 4.5 ps, cooled it to 1400 K in 9 ps and then to 100 K, and relaxed it. r²SCAN at 500 eV (PAW, Γ point, dipole correction) then relaxed it for up to 12 steps, towards 0.12 eV/Å. Atoms tagged 0 stayed where the potentials put them, and those tagged 2 moved as one body. The undoped stacks' and crystalline oxides' values were calculated beforehand in the DFT code, with the same PAW files. A threshold shift is the vacuum step of a blank, which is the same stack with a layer of HfO₂, less this stack's. The blank's layer has as many cations as this one. What HSE06 adds to the blank is taken from a blank with eight. No cell was tested for whether bonds still join the silica to the hafnia.", "check_against_measurements": "At this dose the method failed its check. With La, Al and Y, mean shifts from the blank were 0.37 V off, where predicting no shift gives 0.29, though the three came out in the measured order. From the stack with no layer, which wasn't the check's zero, they were 0.20 V off. The measured values were interpolated or scaled from other doses, and the other elements and quantities are unchecked at this one. No measured shift was compared for Li.", "limits": "There is no silicon channel, gate metal or fixed charge, and the layer was put at the interface by hand. The potentials have no explicit long-range electrostatics. PET-MAD's energies favour large dipoles more than r²SCAN's do, so it probably exaggerates differences between layers. The slab's free faces can set its gap. The melt's height is fixed by an assumed volume for each oxide, which the added thickness mostly repeats.", "note": "This is one small glass. Its step scatters from glass to glass by 0.6 to 1.2 V, depending on the layer, so only the mean of many is a prediction. A state's shares are as the DFT code divides it among the atoms, and another division would give other shares.", "zero_of_the_shifts": "The blank only adds HfO₂ to HfO₂, which should shift nothing, yet its vacuum step lies 0.41 ± 0.05 V from that of the stack with no layer, for an unknown cause. So the zero of these shifts is unsure by about that much, and those from the blank were mostly more negative than the measured ones.", "threshold_shift_of_all_cells_V": {"mean": -1.073, "standard_error": 0.085, "cells": 125, "mean_from_the_stack_with_no_layer": -0.671}, "r2SCAN": {"vacuum_step_hafnia_less_silica_eV": -1.482, "slab_gap_eV": 3.851, "highest_filled_state_shares": {"O": 0.94, "Si": 0.04, "Hf": 0.0, "Li": 0.02}, "lowest_empty_state_shares": {"O": 0.4, "Si": 0.0, "Hf": 0.6, "Li": 0.0}, "threshold_shift_V": -0.465, "largest_force_left_eV_per_angstrom": 0.093, "dopants": {"Li": {"effective_coordination_number": 3.05, "oxygen_bond_angstrom": 1.929, "share_of_its_oxygens_on_Si": 0.52, "share_of_its_oxygens_on_Hf": 0.55}}, "Si_O_Si_bridges": 41, "oxygens_on_one_Si": 14, "O_O_bonds": 0}, "structure_from_the_learned_potentials": {"cell_angstrom": [10.5, 10.5, 28.0], "elements": "O O O O O Si O Si O O O O Si O Si O Si O Si O O O O Si O Si Si Si O Si O O O Si O Si Si O Si Si O O Si O O Si O Si O O O O O O O Si Si O O O O Si O O O O O O Si O O Si O O O O Hf O Hf Hf Hf Hf O O O O O O O Hf O O O O O O Hf O Hf Hf O O O O O O Hf O O O O Hf O Hf O O O Hf O Hf O O O O Hf O O O O O Hf Hf Hf O O Hf Hf O O Hf O Hf Hf Hf O Li O O Li Li O Li Li Li Li Li O Li O Li Li Li", "tags": "111010001010100110011111111010010001111111010010001100111010000001000010112111222221212221211121221211112122112121212222221122122212111112112112111111111111111111", "positions_angstrom": [[4.019, 1.457, 14.331], [3.398, 6.108, 11.968], [6.26, 7.691, 11.778], [7.817, 4.798, 8.054], [7.838, 4.102, 13.511], [1.522, 1.25, 6.303], [5.402, 3.393, 7.797], [4.64, 0.647, 6.434], [8.663, 0.265, 12.722], [2.52, 8.545, 5.483], [4.246, 4.006, 9.901], [1.077, 5.396, 6.784], [4.786, 0.044, 9.47], [9.558, 6.74, 8.015], [8.636, 4.002, 6.897], [9.362, 1.068, 9.208], [2.454, 7.24, 11.431], [3.071, 0.876, 6.189], [10.462, 2.067, 8.656], [2.521, 8.487, 12.527], [2.75, 7.698, 9.91], [7.471, 6.917, 9.524], [5.025, 9.523, 15.174], [0.046, 5.536, 11.514], [1.47, 1.685, 12.163], [9.77, 7.178, 13.855], [3.844, 0.092, 15.207], [1.106, 8.886, 6.2], [9.45, 2.746, 11.845], [4.436, 5.568, 5.802], [0.708, 10.421, 5.74], [0.718, 2.844, 9.841], [4.964, 9.688, 5.8], [10.241, 6.297, 6.595], [1.336, 2.779, 5.697], [9.214, 9.494, 11.918], [2.2, 8.448, 14.142], [0.134, 9.606, 11.253], [5.226, 2.896, 10.773], [0.538, 2.729, 11.449], [0.891, 6.83, 11.188], [9.401, 5.26, 10.329], [2.011, 4.146, 6.33], [5.305, 3.361, 18.301], [1.316, 8.785, 7.827], [4.153, 4.334, 8.281], [4.926, 1.306, 10.477], [5.995, 3.208, 6.272], [0.04, 7.7, 5.817], [4.352, 5.691, 7.422], [9.832, 5.846, 12.925], [8.919, 8.284, 13.034], [7.597, 3.036, 6.167], [9.241, 5.176, 5.928], [3.171, 10.135, 9.501], [5.119, 2.524, 13.745], [6.879, 8.205, 10.419], [9.753, 3.099, 7.638], [8.209, 9.153, 10.643], [5.626, 4.54, 5.408], [3.855, 8.33, 7.722], [4.02, 8.399, 6.092], [4.667, 7.1, 5.356], [5.421, 1.825, 5.668], [1.115, 1.322, 7.848], [5.795, 9.288, 9.715], [2.792, 3.655, 7.683], [5.012, 0.698, 8.018], [2.661, 8.774, 8.744], [3.067, 4.83, 5.288], [6.777, 3.171, 10.721], [8.626, 5.834, 8.983], [5.556, 0.348, 19.065], [5.13, 8.598, 17.909], [2.169, 2.071, 22.711], [9.084, 2.123, 15.306], [3.71, 9.785, 18.583], [7.825, 2.552, 18.182], [7.419, 8.468, 22.284], [2.167, 5.882, 21.189], [0.418, 8.469, 22.287], [0.419, 3.218, 22.286], [7.419, 6.995, 20.896], [9.265, 0.371, 19.081], [0.418, 9.72, 20.702], [2.177, 0.634, 19.081], [0.419, 1.747, 20.896], [5.67, 7.323, 22.71], [0.419, 4.47, 20.704], [5.078, 7.642, 16.041], [9.166, 9.762, 22.657], [6.444, 1.666, 13.536], [2.195, 5.78, 19.099], [2.525, 3.413, 18.197], [9.167, 2.071, 22.71], [3.53, 0.523, 16.791], [3.919, 8.468, 22.287], [7.417, 1.746, 20.896], [3.994, 4.944, 18.456], [5.668, 5.882, 21.188], [4.158, 6.056, 16.878], [5.352, 3.745, 14.788], [2.119, 8.606, 18.17], [7.142, 7.724, 16.984], [2.168, 7.322, 22.712], [8.902, 6.66, 15.11], [5.667, 0.633, 21.186], [9.168, 7.321, 22.712], [5.738, 5.775, 19.136], [5.998, 6.733, 14.461], [3.916, 4.468, 20.705], [0.366, 9.554, 18.608], [7.418, 9.719, 20.7], [0.609, 4.612, 18.532], [3.916, 9.718, 20.703], [1.634, 2.523, 15.384], [2.166, 9.763, 22.66], [2.168, 0.633, 21.187], [0.419, 6.996, 20.897], [9.168, 0.633, 21.185], [5.668, 2.072, 22.711], [5.668, 4.514, 22.662], [7.452, 0.118, 17.004], [9.095, 5.428, 18.947], [7.418, 3.218, 22.287], [3.918, 1.746, 20.897], [0.351, 5.878, 17.03], [3.918, 6.995, 20.9], [7.416, 4.469, 20.703], [2.165, 4.513, 22.663], [6.874, 5.007, 14.89], [9.168, 5.882, 21.187], [7.117, 9.297, 18.338], [7.592, 5.026, 16.779], [0.024, 2.905, 17.614], [1.777, 1.831, 17.111], [8.368, 2.06, 13.475], [9.168, 4.511, 22.66], [9.294, 8.338, 18.248], [9.039, 1.372, 17.212], [5.669, 9.764, 22.66], [7.126, 4.29, 18.629], [8.924, 6.648, 17.156], [3.918, 3.218, 22.288], [0.68, 7.851, 14.313], [3.06, 4.364, 11.707], [3.131, 7.624, 15.155], [2.411, 10.033, 14.576], [0.038, 3.411, 15.504], [8.099, 1.846, 10.29], [0.36, 0.281, 17.013], [9.804, 9.821, 9.512], [1.716, 10.436, 11.529], [2.042, 1.602, 13.867], [6.184, 1.639, 17.825], [3.949, 2.298, 19.097], [4.572, 3.133, 12.3], [6.934, 8.214, 13.405], [1.04, 4.286, 11.799], [2.153, 6.959, 16.886], [5.023, 6.661, 12.595], [8.021, 4.226, 11.586]]}, "structure_after_r2SCAN": {"cell_angstrom": [10.5, 10.5, 28.0], "elements": "O O O O O Si O Si O O O O Si O Si O Si O Si O O O O Si O Si Si Si O Si O O O Si O Si Si O Si Si O O Si O O Si O Si O O O O O O O Si Si O O O O Si O O O O O O Si O O Si O O O O Hf O Hf Hf Hf Hf O O O O O O O Hf O O O O O O Hf O Hf Hf O O O O O O Hf O O O O Hf O Hf O O O Hf O Hf O O O O Hf O O O O O Hf Hf Hf O O Hf Hf O O Hf O Hf Hf Hf O Li O O Li Li O Li Li Li Li Li O Li O Li Li Li", "tags": "111010001010100110011111111010010001111111010010001100111010000001000010112111222221212221211121221211112122112121212222221122122212111112112112111111111111111111", "positions_angstrom": [[3.672, 1.543, 14.328], [3.22, 6.116, 11.97], [6.147, 7.62, 11.699], [7.817, 4.798, 8.054], [7.514, 4.205, 13.395], [1.522, 1.25, 6.303], [5.402, 3.393, 7.797], [4.64, 0.647, 6.434], [8.399, 0.372, 12.591], [2.52, 8.545, 5.483], [4.225, 4.019, 9.896], [1.077, 5.396, 6.784], [4.723, 0.05, 9.458], [9.558, 6.74, 8.015], [8.636, 4.002, 6.897], [9.361, 1.075, 9.223], [2.294, 7.252, 11.417], [3.071, 0.876, 6.189], [10.462, 2.067, 8.656], [2.278, 8.497, 12.512], [2.69, 7.715, 9.924], [7.441, 6.913, 9.484], [4.609, 9.586, 15.15], [-0.083, 5.559, 11.543], [1.284, 1.688, 12.123], [9.441, 7.257, 13.817], [3.444, 0.166, 15.167], [1.106, 8.886, 6.2], [9.291, 2.826, 11.814], [4.436, 5.568, 5.802], [0.708, 10.421, 5.74], [0.651, 2.909, 9.842], [4.964, 9.688, 5.8], [10.241, 6.297, 6.595], [1.336, 2.779, 5.697], [8.984, 9.56, 11.88], [1.842, 8.533, 14.094], [-0.059, 9.607, 11.297], [5.114, 2.874, 10.796], [0.38, 2.773, 11.441], [0.751, 6.83, 11.119], [9.312, 5.242, 10.344], [2.011, 4.146, 6.33], [4.785, 3.422, 18.195], [1.316, 8.785, 7.827], [4.153, 4.334, 8.281], [4.823, 1.294, 10.484], [5.995, 3.208, 6.272], [0.04, 7.7, 5.817], [4.352, 5.691, 7.422], [9.645, 5.93, 12.908], [8.612, 8.372, 12.994], [7.597, 3.036, 6.167], [9.241, 5.176, 5.928], [3.115, 10.156, 9.467], [4.82, 2.547, 13.736], [6.774, 8.173, 10.357], [9.753, 3.099, 7.638], [8.057, 9.177, 10.57], [5.626, 4.54, 5.408], [3.855, 8.33, 7.722], [4.02, 8.399, 6.092], [4.667, 7.1, 5.356], [5.421, 1.825, 5.668], [1.115, 1.322, 7.848], [5.675, 9.255, 9.69], [2.792, 3.655, 7.683], [5.012, 0.698, 8.018], [2.661, 8.774, 8.744], [3.067, 4.83, 5.288], [6.681, 3.093, 10.824], [8.626, 5.834, 8.983], [5.02, 0.437, 18.964], [4.641, 8.65, 17.85], [1.615, 2.126, 22.604], [8.643, 2.224, 15.194], [3.198, 9.825, 18.48], [7.309, 2.643, 18.056], [6.865, 8.524, 22.177], [1.613, 5.938, 21.082], [-0.136, 8.525, 22.18], [-0.135, 3.274, 22.179], [6.865, 7.051, 20.789], [8.691, 0.419, 18.96], [-0.136, 9.776, 20.595], [1.621, 0.666, 18.977], [-0.135, 1.803, 20.789], [5.116, 7.379, 22.603], [-0.135, 4.526, 20.596], [4.655, 7.685, 15.984], [8.612, 9.818, 22.55], [6.131, 1.668, 13.549], [1.659, 5.839, 18.989], [1.994, 3.454, 18.12], [8.614, 2.126, 22.603], [3.045, 0.587, 16.726], [3.365, 8.524, 22.18], [6.864, 1.801, 20.789], [3.46, 4.989, 18.345], [5.114, 5.938, 21.081], [3.692, 6.098, 16.783], [5.043, 3.8, 14.739], [1.596, 8.669, 18.059], [6.679, 7.817, 16.914], [1.614, 7.377, 22.605], [8.486, 6.753, 15.016], [5.113, 0.688, 21.079], [8.614, 7.377, 22.604], [5.191, 5.833, 19.038], [5.607, 6.802, 14.389], [3.362, 4.524, 20.598], [-0.133, 9.643, 18.499], [6.864, 9.775, 20.593], [0.084, 4.658, 18.436], [3.362, 9.774, 20.596], [1.169, 2.608, 15.301], [1.612, 9.819, 22.553], [1.614, 0.689, 21.08], [-0.135, 7.052, 20.79], [8.614, 0.689, 21.078], [5.114, 2.128, 22.604], [5.114, 4.57, 22.555], [6.932, 0.2, 16.882], [8.576, 5.513, 18.86], [6.864, 3.273, 22.18], [3.364, 1.802, 20.79], [-0.159, 5.892, 16.916], [3.364, 7.05, 20.793], [6.862, 4.525, 20.596], [1.611, 4.569, 22.556], [6.527, 5.096, 14.768], [8.615, 5.938, 21.08], [6.638, 9.41, 18.251], [7.11, 5.125, 16.689], [-0.488, 2.954, 17.515], [1.262, 1.887, 17.014], [8.025, 2.159, 13.341], [8.614, 4.567, 22.553], [8.819, 8.398, 18.168], [8.518, 1.454, 17.088], [5.115, 9.819, 22.552], [6.592, 4.368, 18.518], [8.447, 6.725, 17.082], [3.364, 3.273, 22.18], [0.321, 7.966, 14.29], [2.907, 4.367, 11.686], [2.721, 7.718, 15.145], [2.03, 10.13, 14.477], [-0.416, 3.534, 15.442], [8.077, 1.864, 10.292], [-0.166, 0.352, 16.9], [9.698, 9.802, 9.507], [1.518, 10.443, 11.556], [1.685, 1.657, 13.851], [5.664, 1.721, 17.708], [3.452, 2.331, 18.978], [4.354, 3.136, 12.26], [6.672, 8.203, 13.36], [0.894, 4.311, 11.864], [1.674, 7.02, 16.797], [4.833, 6.701, 12.525], [7.848, 4.337, 11.518]]}, "run_times": ["melt and quench of 2 cells with the learned potential PET-MAD, 64 runs (162 atoms): 2,382 to 5,534 s each on 4 vCPUs (AMD EPYC, Intel Xeon).", "r²SCAN relaxation, 125 runs (162 atoms): 84 to 815 s each on 16 vCPUs (AMD EPYC, Intel Xeon).", "HSE06 single point, 4 runs (162 atoms): 413 to 590 s each on 16 vCPUs (AMD EPYC)."]}